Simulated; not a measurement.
{"title": "HF adding across the Ge–N back bond of (*N)₂GeF₂, with H₂O as the proton's relay, on β-Si₃N₄(0001) with 6.0 NH₂ and 6.0 NH per nm² (after 1 HF)", "sort": "addition across a back bond", "process": "chemical etching, by neutral molecules or atoms in a vacuum, with no ions, light or solvent", "equation": "(*N)₂GeF₂ + HF(g) + H₂O(g) → (*N)GeF₃···*NH + H₂O(g)", "notation": "A star marks an atom that is bound to the rest of the solid, a dot a dangling bond, and (g) one molecule or atom in the gas.", "surface": "β-Si₃N₄(0001) with 6.0 NH₂ and 6.0 NH per nm². Ge took the place of the reacting Si atom. On the reacting Ge atom, F took the place of NH₂. The surface had already been through (*N)₂(*NH)GeF + HF(g) → (*N)₂GeF₂···*NH₂. Each earlier step gave the lowest such product that a search found, whatever its barrier. The reacting atom also has a dative bond to *NH₂, which the step's equation leaves out.", "molecules": ["HF, hydrogen fluoride", "H₂O, water"], "series": [{"series": "A molecule breaks one of a surface atom's bonds (the etchant: HF; the surface: β-Si₃N₄(0001) with 6.0 NH₂ and 6.0 NH per nm²; the site: 1; the bond: to *N (a back bond); the atom's end groups: F₂; the atom's bonds to the solid: 2; the earlier steps: 1 × HF; the reacting element: Ge)", "what_changes": "the proton's relay", "here": "H₂O"}, {"series": "A molecule breaks one of a surface atom's bonds (the etchant: HF; the proton's relay: H₂O; the surface: β-Si₃N₄(0001) with 6.0 NH₂ and 6.0 NH per nm²; the site: 1; the bond: to *N (a back bond); the atom's end groups: F₂; the atom's bonds to the solid: 2; the earlier steps: 1 × HF)", "what_changes": "the reacting element", "here": "Ge"}, {"series": "A molecule breaks one of a surface atom's bonds (the etchant: HF; the proton's relay: H₂O; the surface: β-Si₃N₄(0001) with 6.0 NH₂ and 6.0 NH per nm²; the site: 1; the atom's end groups at first: F; the reacting element: Ge; the kind of bond: one to the solid; the earlier steps' gas: HF)", "what_changes": "the number of earlier steps on that atom", "here": "1, (*N)₂GeF₂, bond to *N (a back bond)"}], "method": {"slab": "The slab was cut from the bulk crystal, with five atomic planes. Its lowest layers are held at the bulk's places, and their cut bonds are capped with H. Its top was annealed with the learned potential PET-MAD-S 1.6, and r²SCAN+rVV10 then chose among several forms. For this record DFT relaxed all but the 60 held atoms of the slab's 159 (GeSi₄₄N₆₈H₄₄F₂), in a periodic cell of 13.16 by 13.16 Å at 120° (1.50 nm²) that is 25 Å high. The cell's sides and the held atoms' places were set beforehand, with our DFT code, another plane-wave PAW code.", "dft": "Plane-wave PAW DFT in VASP 6.6.1, with a cutoff of 500 eV, the Γ point alone, Gaussian smearing of 0.01 eV and a dipole correction. Each gas is one molecule in a box, at the same cutoff. The PAW datasets are VASP's F_GW_new, Ge_d, H_GW, N_GW_new, O_GW_new and Si, whose projectors are applied in real space on slabs. Structures were converged on r²SCAN+rVV10's own forces, to 0.03 eV/Å unless a doubt says otherwise, by our optimiser, in which a learned potential only chooses the next point. Each energy is then a single point from a fresh start, with its total moment held at a whole number. Where a closed shell on a slab had orbitals that polarise easily, or a narrow gap, a start with opposed moments was tried too, and a triplet if that won, if the gap was narrow or, in r²SCAN+rVV10, if one atom had filled and empty levels close together. A molecule with a small gap was tried at other total moments. Other methods began from r²SCAN+rVV10's moments, and on a slab kept an open shell's total. The lowest state is given, and that search can miss a lower one. The values in HSE06-D3(BJ), rev-vdW-DF2 and RPBE are such single points on r²SCAN+rVV10's structures, and not those methods' own minima or saddles. RPBE has no dispersion term, so can put a state that dispersion binds, as it does a large adsorbed molecule, far too high. Short launches in RPBE start each run, seed its spins, and print the charges of r²SCAN+rVV10's orbitals, which they then hold still. Their energies and forces, of which VASP can warn, aren't used. HSE06's exact exchange is on VASP's coarser grid (PRECFOCK = Fast), which by an estimate puts about 1% of such cases off by 0.02 to 0.05 eV, or over 10% of a small value.", "search": "Paths were searched with the potential PET-MAD (PET-MAD-S 1.6, learned from r²SCAN without spin), with D3(BJ) added. From 2 choices of reacting atoms it relaxed 179 poses with the bonds half made, tried to climb from 26 of them to saddles, and drove the bonds from 16 other starts, and found 26 paths, repeats included. 4 of the lowest paths were then tried in DFT. The record gives one that runs downhill from the gas if there is one, and otherwise the lowest, preferring those without side reactions. Each saddle has a negative curvature in DFT, and was followed down on both sides. A lower path, or another reaction altogether, may exist. Any barrier between the gas and the path's start wasn't searched for in DFT. Beside those counts, a second search from 40 new starts, with another learned potential, offered DFT two further paths. The path that is given came from it. The lowest product was also sought by a second search, from new starts. Adsorbed forms were then sought again, by 350 relaxations on PET-MAD, this time also keeping those in which a proton passes to a base. Some began on the nearby NH₂ groups, which was only tried for hydrogen halides. DFT relaxed 3 of the new forms, which gave the adsorbed complex.", "zero_point_terms": "They are harmonic, from the vibrations of 15 atoms at and around the reacting bonds, with all the others held. DFT's are from central differences of 0.03 Å, which soften the turning of an X–H, so that a free H₂'s or HF's reads up to about 200i cm⁻¹. "}, "known_errors": ["Where 17 saddles from the same search were set against experiments, mostly for small molecules on silicon and metals, r²SCAN+rVV10's energy from the gas was off by 0.38 eV on average (70% of their mean size), and too low in 16. Against seven measured activation energies of eliminations from silanes, halodisilanes and germanes in the gas, r²SCAN+rVV10 with zero-point terms was off by 0.18 eV on average (8%), and missed our mark on the changes between like reactions (0.28 eV off, or about 100% of their mean size). On those molecules ωB97M-V (7%) and CCSD(T) (5%) met our marks. The highest step of one atom's removal didn't predict the measured activation energies of eight whole etches of Si and SiO₂, and missed our mark. Three of those, all by halogens or their atoms, had a stage for which no path to a stable product was found, and the other five were off by 0.8 eV on average (about 80%). These checks, and any counts of repeated searches, are from calculations in our DFT code, another code. The quickest 26 of 28 steps that were searched afresh in both codes had the same sort of outcome, though in one a search found only a part of the path. Their r²SCAN+rVV10 barriers and other energies differed by a mean 0.018 eV (under 2%), and by at most 0.05 eV but for two reaction energies (0.13 and 0.28 eV), whose searches probably found different products. The other 2 weren't compared.", "In a random 44 steps with a whole barrier, a harder search from another seed moved that by a mean 0.04 eV (3%), and lowered no highest saddle by over 0.05 eV, but in two it found only a barrier 0.3 or 0.5 eV (5 or 48%) higher. Of eight with a partial or stray path, it lowered one by 1.05 eV (75% of those barriers' mean). Of 11 with no barrier, it gave a saddle in one. ", "Energies are electronic ones, extrapolated to no smearing, with no zero-point, thermal or entropy terms and no spin–orbit coupling. They hold for this slab and coverage, and the slab's size wasn't varied for this case.", "A lower adsorbed form may still lie nearby. ", "A surface that earlier steps prepared may not be in its lowest form. "], "doubts": ["The crystal's own narrow channels run straight through the slab, to its held back.", "Some of these results are doubtful; see the notes after them."], "reacting_bonds": {"mechanism_searched": "The reacting Ge atom gains F, and its N gains H. The proton goes by way of H₂O, which takes it and gives up one of its own. The learned potential found no product in which those two stay apart, so they may keep a dative bond (···).", "site_and_mechanism": "by a relay", "bonds_to_form": ["Ge85–F160", "O162–H161", "N94–H163"], "bonds_to_break": ["F160–H161", "O162–H163"], "bonds_free_to_break_or_stay": ["Ge85–N94"]}, "outcome": "One saddle was found on the path.", "values": [{"quantity": "barrier", "definition": "The energy of the saddle less that of the adsorbed complex. The path itself starts 0.49 eV above the latter, and no barrier between those two was calculated.", "eV": {"r²SCAN+rVV10": 0.96, "HSE06-D3(BJ)": 1.17, "rev-vdW-DF2": 0.98, "RPBE": 1.21}, "agreement": "The slab's 3 methods with dispersion span 0.21 eV, or 22% of r²SCAN+rVV10's value.", "zero_point_term_to_add_eV": {"r²SCAN+rVV10": -0.1}}, {"quantity": "saddle's energy from the gas", "definition": "The energy of the saddle less that of the reactants apart. It's negative where the saddle lies below the gas's level.", "eV": {"r²SCAN+rVV10": -0.67, "HSE06-D3(BJ)": -0.32, "rev-vdW-DF2": -0.52, "RPBE": 0.47}, "agreement": "The slab's 3 methods with dispersion agree on the sign, and span 0.35 eV, or 52% of r²SCAN+rVV10's value. RPBE, without dispersion, has the opposite sign to r²SCAN+rVV10.", "zero_point_term_to_add_eV": {"r²SCAN+rVV10": 0.04}}, {"quantity": "reverse barrier", "definition": "The energy of the saddle less that of the path's end.", "eV": {"r²SCAN+rVV10": 0.63, "HSE06-D3(BJ)": 0.64, "rev-vdW-DF2": 0.53, "RPBE": 0.61}, "agreement": "The slab's 3 methods with dispersion span 0.11 eV, or 17% of r²SCAN+rVV10's value.", "zero_point_term_to_add_eV": {"r²SCAN+rVV10": -0.17}}, {"quantity": "adsorption energy", "definition": "The energy of the adsorbed complex less that of the reactants apart. It's negative where the gas binds, before it reacts. Only places near the reacting sites were searched.", "eV": {"r²SCAN+rVV10": -1.63, "HSE06-D3(BJ)": -1.49, "rev-vdW-DF2": -1.5, "RPBE": -0.74}, "agreement": "The slab's 3 methods with dispersion agree on the sign, and span 0.14 eV, or 9% of r²SCAN+rVV10's value. RPBE, without dispersion, has the same sign as r²SCAN+rVV10.", "zero_point_term_to_add_eV": {"r²SCAN+rVV10": 0.15}}, {"quantity": "reaction energy", "definition": "The energy of the products apart less that of the reactants apart. It's negative where the step releases energy. The surface after was relaxed from this path's end, and may not be in its lowest form.", "eV": {"r²SCAN+rVV10": -0.69, "HSE06-D3(BJ)": -0.41, "rev-vdW-DF2": -0.49, "RPBE": 0.13}, "agreement": "The slab's 3 methods with dispersion agree on the sign, and span 0.28 eV, or 41% of r²SCAN+rVV10's value. RPBE, without dispersion, has the opposite sign to r²SCAN+rVV10.", "zero_point_term_to_add_eV": {"r²SCAN+rVV10": 0.14}}, {"quantity": "reaction energy to the lowest product found", "definition": "The same equation's energy, to the lowest product found, which another step's search on this surface had reached, and DFT relaxed again here. No path to that product was calculated. This case's series take this value. Its route or site: by a relay. In it N79 is bonded to H163, Si43 and Si67; Ge85 is bonded to F160, F158, F157, N94, N148 and N99; F160 is bonded to Ge85; H163 is bonded to N79. The lowest product also has Ge85–N148 formed, and N79–Ge85 parted, which its energy includes.", "eV": {"r²SCAN+rVV10": -1.19, "HSE06-D3(BJ)": -0.98, "rev-vdW-DF2": -1.06, "RPBE": -0.92}, "agreement": "The slab's 3 methods with dispersion agree on the sign, and span 0.21 eV, or 18% of r²SCAN+rVV10's value. RPBE, without dispersion, has the same sign as r²SCAN+rVV10."}, {"quantity": "reaction energy before anything leaves", "definition": "The energy of the path's end less that of the reactants apart.", "eV": {"r²SCAN+rVV10": -1.3, "HSE06-D3(BJ)": -0.97, "rev-vdW-DF2": -1.04, "RPBE": -0.14}, "agreement": "The slab's 3 methods with dispersion agree on the sign, and span 0.33 eV, or 25% of r²SCAN+rVV10's value. RPBE, without dispersion, has the same sign as r²SCAN+rVV10.", "zero_point_term_to_add_eV": {"r²SCAN+rVV10": 0.21}}, {"quantity": "desorption energy of what leaves", "definition": "The energy of the products apart less that of the path's end. It includes the surface's relaxation afterwards, and no barrier to it was searched for. In r²SCAN+rVV10 its surface after the step lies 0.51 eV above the lowest product found, so a better way to the gas may need up to that much less.", "eV": {"r²SCAN+rVV10": 0.61, "HSE06-D3(BJ)": 0.56, "rev-vdW-DF2": 0.55, "RPBE": 0.27}, "agreement": "The slab's 3 methods with dispersion agree on the sign, and span 0.06 eV, or 10% of r²SCAN+rVV10's value. RPBE, without dispersion, has the same sign as r²SCAN+rVV10.", "zero_point_term_to_add_eV": {"r²SCAN+rVV10": -0.07}}], "rate_constants": {"about": "log₁₀ of rates in s⁻¹ over one saddle at one site, by harmonic transition-state theory. Each takes its method's energies, and r²SCAN+rVV10's quantum vibrations of the atoms that the zero-point terms cover, with those under 50 cm⁻¹ raised to that. The spread is that of the methods with dispersion. It isn't the whole error, since tunnelling, other paths, anharmonic motion and the other atoms' entropy are left out. None is given where a barrier is too low for the theory, or from a molecule that the method binds by under 3kT. They haven't been checked against measurements, and aren't rates of growth or etching.", "tables": [{"of": "From the adsorbed complex over the saddle. The molecule can desorb instead, so this doesn't rank gases by how readily they react.", "rates": [{"celsius": 25, "log10_per_second": {"r²SCAN+rVV10": -2.0, "HSE06-D3(BJ)": -5.5, "rev-vdW-DF2": -2.5, "RPBE": -6.2}, "spread_in_decades": 3.5}, {"celsius": 250, "log10_per_second": {"r²SCAN+rVV10": 4.3, "HSE06-D3(BJ)": 2.2, "rev-vdW-DF2": 4.0, "RPBE": 1.9}, "spread_in_decades": 2.1}, {"celsius": 600, "log10_per_second": {"r²SCAN+rVV10": 7.6, "HSE06-D3(BJ)": 6.4, "rev-vdW-DF2": 7.5, "RPBE": 6.2}, "spread_in_decades": 1.2}]}, {"of": "Backwards from the path's end over the saddle. The molecule can desorb instead, so this doesn't rank gases by how readily they react.", "rates": [{"celsius": 25, "log10_per_second": {"r²SCAN+rVV10": 4.5, "HSE06-D3(BJ)": 4.3, "rev-vdW-DF2": 6.3, "RPBE": 4.9}, "spread_in_decades": 2.0}, {"celsius": 250, "log10_per_second": {"r²SCAN+rVV10": 7.8, "HSE06-D3(BJ)": 7.6, "rev-vdW-DF2": 8.8, "RPBE": 8.0}, "spread_in_decades": 1.2}, {"celsius": 600, "log10_per_second": {"r²SCAN+rVV10": 9.5, "HSE06-D3(BJ)": 9.4, "rev-vdW-DF2": 10.1, "RPBE": null}, "spread_in_decades": 0.7}]}]}, "states": {"about": "All of these are r²SCAN+rVV10's, unless a key names another method. An atom's number is its place in the cell, and a bonded neighbour is any atom within about 1.3 times the sum of the covalent radii, which at a saddle can be a mere contact. Energies count from the surface before the step, with any arriving gas far away. An imaginary wavenumber is from DFT's curvature along a direction that the optimiser's model gave, so its size is roughly a lower limit. Stiff vibrations are the harmonic ones above 1300 cm⁻¹, of the atoms around the reacting bonds alone. A slab's gap and edges are those of the whole thin slab at its k-points, surface states and underside included, so they aren't the material's own. Where a molecule has no bound empty level, its LUMO is a state of its box. The dipole is the whole cell's, and is positive where its positive end is on top. Bader's charges are from VASP's smooth valence density, in basins that critic2 found, and in tests lay up to 0.23 e from those of our DFT code (about 6% of Si's, and 10% of H's). ", "in_order": [{"state": "the surface before the step", "is": "a minimum", "lengths_Å": {"Ge85–N94": 1.82}, "stiff_vibrations_per_cm": [1625, 2919, 3104], "bonded_neighbours_Å": {"Ge85": "N94 1.82, N79 1.90, N99 1.97, F157 1.83, F158 1.83", "N94": "Si91 1.72, Si88 1.73, Ge85 1.82"}, "bader_charges_e": {"Ge85": 2.38, "N94": -2.09}, "gap_eV": {"r²SCAN+rVV10": 3.93, "HSE06-D3(BJ)": 4.49}, "band_edges_from_the_vacuum_eV": {"r²SCAN+rVV10": {"highest_filled": -4.73, "lowest_empty": -0.8}, "HSE06-D3(BJ)": {"highest_filled": -5.33, "lowest_empty": -0.84}}, "dipole_e_Å": 0.35}, {"state": "the first arriving gas", "is": "a molecule of HF", "lengths_Å": {"F160–H161": 0.92}, "stiff_vibrations_per_cm": [4055], "bonded_neighbours_Å": {"F160": "H161 0.92", "H161": "F160 0.92"}, "bader_charges_e": {"F160": -0.77, "H161": 0.77}, "homo_lumo_gap_eV": {"r²SCAN+rVV10": 9.72, "HSE06-D3(BJ)": 10.73}}, {"state": "the second arriving gas", "is": "a molecule of H₂O", "lengths_Å": {"O162–H163": 0.96}, "stiff_vibrations_per_cm": [1629, 3778, 3882], "bonded_neighbours_Å": {"O162": "H163 0.96, H164 0.96", "H163": "O162 0.96"}, "bader_charges_e": {"O162": -1.25, "H163": 0.62}, "homo_lumo_gap_eV": {"r²SCAN+rVV10": 7.19, "HSE06-D3(BJ)": 7.95}}, {"state": "the adsorbed complex", "is": "a minimum off the path, the lowest that was found with the gas whole, which may lie at another site", "energy_eV": -1.63, "lengths_Å": {"O162–H161": 3.85, "F160–H161": 1.07, "O162–H163": 0.99, "H161–N149": 1.4, "H163–N141": 1.81}, "stiff_vibrations_per_cm": [1626, 1645, 1685, 2842, 3073, 3280, 3692], "bonded_neighbours_Å": {"N141": "H147 1.02, H142 1.02, Si90 1.75", "N149": "H155 1.02, H152 1.03, Si92 1.76", "F160": "H161 1.07", "H161": "F160 1.07", "O162": "H164 0.97, H163 0.99", "H163": "O162 0.99"}, "bader_charges_e": {"N141": -1.61, "N149": -1.65, "F160": -0.8, "H161": 0.67, "O162": -1.34, "H163": 0.65, "sum over the atoms from the gas": -0.17}, "gap_eV": {"r²SCAN+rVV10": 4.2, "HSE06-D3(BJ)": 4.87}, "dipole_e_Å": -0.16}, {"state": "the path's start", "is": "a minimum", "energy_eV": -1.13, "lengths_Å": {"Ge85–F160": 3.89, "O162–H161": 1.58, "N94–H163": 1.95, "F160–H161": 0.96, "O162–H163": 0.99, "Ge85–N94": 1.89}}, {"state": "the saddle", "is": "a saddle", "energy_eV": -0.67, "lengths_Å": {"Ge85–F160": 2.7, "O162–H161": 1.24, "N94–H163": 1.22, "F160–H161": 1.1, "O162–H163": 1.34, "Ge85–N94": 2.01}, "angles_deg": {"H161–F160–Ge85": 89, "N94–Ge85–F160": 84, "F160–H161–O162": 167, "H163–O162–H161": 90, "O162–H163–N94": 176, "Ge85–N94–H163": 95}, "imaginary_wavenumber_per_cm": 741, "stiff_vibrations_per_cm": [1455, 1502, 1603, 1616, 1657, 2990, 3120, 3784], "bonded_neighbours_Å": {"Ge85": "F157 1.81, F158 1.81, N79 1.85, N99 1.92, N94 2.01", "N94": "H163 1.22, Si91 1.80, Si88 1.81, Ge85 2.01", "F160": "H161 1.10", "H161": "F160 1.10, O162 1.24", "O162": "H164 0.96, H161 1.24", "H163": "N94 1.22"}, "bader_charges_e": {"Ge85": 2.39, "N94": -1.98, "F160": -0.81, "H161": 0.7, "O162": -1.28, "H163": 0.55}, "gap_eV": {"r²SCAN+rVV10": 4.15, "HSE06-D3(BJ)": 4.81}, "dipole_e_Å": -0.05}, {"state": "the path's end", "is": "a minimum", "energy_eV": -1.3, "lengths_Å": {"Ge85–F160": 1.93, "O162–H161": 0.98, "N94–H163": 1.03, "F160–H161": 1.65, "O162–H163": 2.32, "Ge85–N94": 2.1}, "stiff_vibrations_per_cm": [1630, 1648, 2950, 3211, 3345, 3385, 3833], "bonded_neighbours_Å": {"Ge85": "F158 1.81, F157 1.82, F160 1.93, N79 1.93, N99 1.93, N94 2.10", "N94": "H163 1.03, Si91 1.82, Si88 1.82, Ge85 2.10", "F160": "Ge85 1.93", "H161": "O162 0.98", "O162": "H164 0.96, H161 0.98", "H163": "N94 1.03"}, "bader_charges_e": {"Ge85": 2.47, "N94": -1.89, "F160": -0.78, "H161": 0.69, "O162": -1.32, "H163": 0.47}, "gap_eV": {"r²SCAN+rVV10": 4.04, "HSE06-D3(BJ)": 4.58}, "dipole_e_Å": 0.25}, {"state": "the surface after the step", "is": "a minimum", "lengths_Å": {"Ge85–F160": 1.88, "N94–H163": 1.03, "Ge85–N94": 2.11}, "stiff_vibrations_per_cm": [1624, 2969, 3277, 3323], "bonded_neighbours_Å": {"Ge85": "F158 1.81, F157 1.82, F160 1.88, N79 1.94, N99 1.94, N94 2.11", "N94": "H163 1.03, Si88 1.81, Si91 1.81, Ge85 2.11", "F160": "Ge85 1.88", "H163": "N94 1.03"}, "bader_charges_e": {"Ge85": 2.48, "N94": -1.91, "F160": -0.78, "H163": 0.48}, "gap_eV": {"r²SCAN+rVV10": 4.1, "HSE06-D3(BJ)": 4.65}, "band_edges_from_the_vacuum_eV": {"r²SCAN+rVV10": {"highest_filled": -4.91, "lowest_empty": -0.81}, "HSE06-D3(BJ)": {"highest_filled": -5.52, "lowest_empty": -0.87}}, "dipole_e_Å": 0.19}, {"state": "the leaving gas", "is": "a molecule of H₂O", "lengths_Å": {"O162–H161": 0.96}, "stiff_vibrations_per_cm": [1636, 3782, 3885], "bonded_neighbours_Å": {"H161": "O162 0.96", "O162": "H164 0.96, H161 0.96"}, "bader_charges_e": {"H161": 0.62, "O162": -1.24}, "homo_lumo_gap_eV": {"r²SCAN+rVV10": 7.19, "HSE06-D3(BJ)": 7.96}}]}, "structures": {"about": "Positions in Å of the reacting groups and the atoms that hold them, with the vacuum along +z. The minima and saddles are r²SCAN+rVV10's. The slab is periodic in its plane, so two bonded atoms may be printed a cell apart.", "the path's start": "N79 1.92 1.32 11.56; Ge85 1.53 2.00 13.22; Si88 3.90 4.03 13.04; Si91 1.15 5.16 13.04; N94 2.17 3.77 13.32; N99 -0.33 2.58 13.01; F157 2.88 1.37 14.35; F158 0.67 0.77 14.27; F160 -0.53 2.72 16.44; H161 0.42 2.86 16.38; O162 1.95 3.17 16.16; H163 2.07 3.54 15.25; H164 2.36 2.30 16.05", "the saddle": "N79 1.92 1.32 11.57; Ge85 1.40 1.91 13.24; Si88 3.91 4.02 13.04; Si91 1.13 5.20 13.05; N94 2.15 3.77 13.41; N99 -0.38 2.62 13.03; F157 2.64 1.35 14.42; F158 0.46 0.47 13.81; F160 0.27 2.45 15.64; H161 1.17 3.02 15.92; O162 2.20 3.71 15.96; H163 2.21 3.77 14.63; H164 2.86 3.05 16.20", "the path's end": "N79 1.89 1.32 11.63; Ge85 1.35 1.86 13.40; Si88 3.97 4.03 13.02; Si91 1.12 5.22 13.02; N94 2.19 3.79 13.35; N99 -0.39 2.59 13.01; F157 2.79 1.18 14.29; F158 0.42 0.37 13.85; F160 0.89 2.46 15.17; H161 2.04 2.99 16.24; O162 2.68 3.62 16.64; H163 2.21 3.83 14.38; H164 3.20 3.09 17.25"}, "notes_on_the_results": {"doubts": ["The path's start lies 0.49 eV above the adsorbed complex. No path up to it was converged, so a higher saddle may lie there."]}, "run_times": ["r²SCAN+rVV10 relaxation in VASP, with the learned potential PET-MAD choosing the steps (157 atoms): 821 s on 16 vCPUs (Intel Xeon).", "r²SCAN+rVV10 single point in VASP, after a rough start in RPBE, 24 runs (157 to 164 atoms): 262 to 631 s each on 32 vCPUs (AMD EPYC, Intel Xeon).", "search for the lowest product with the learned potential PET-MAD and D3(BJ), 6 runs (159 to 164 atoms): 429 to 682 s each on 16 vCPUs (AMD EPYC, Intel Xeon).", "r²SCAN+rVV10 relaxation in VASP, with the learned potential PET-MAD choosing the steps, 22 runs (157 to 164 atoms): 391 to 2,110 s each on 32 vCPUs (AMD EPYC, Intel Xeon).", "r²SCAN+rVV10 relaxation of a molecule in VASP, with the learned potential PET-MAD choosing the steps, 3 runs (2 to 3 atoms): 79 to 112 s each on 8 vCPUs (AMD EPYC, Intel Xeon).", "r²SCAN+rVV10 single point of a molecule in VASP, after a rough start in RPBE, 3 runs (2 to 3 atoms): 91 to 108 s each on 8 vCPUs (AMD EPYC).", "relaxations with the learned potential PET-MAD and D3(BJ) (159 atoms): 868 s on 8 vCPUs (AMD EPYC).", "search for the step's paths with the learned potential PET-MAD and D3(BJ) (164 atoms): 8,287 s on 16 vCPUs (AMD EPYC).", "starts for a second search with the learned potential PET-MAD and D3(BJ) (164 atoms): 753 s on 8 vCPUs (AMD EPYC).", "searches for saddles and their ends with a learned potential, and not DFT (164 atoms): 243 s on one shared H100.", "single points on a second search's paths with the learned potential PET-MAD and D3(BJ) (164 atoms): 361 s on 4 vCPUs (AMD EPYC).", "r²SCAN+rVV10 search for saddles and their ends in VASP, with the learned potential PET-MAD choosing the steps (164 atoms): 7,707 s on 32 vCPUs (AMD EPYC).", "first guesses at the step's saddles with the learned potential PET-MAD and D3(BJ) (161 atoms): 482 s on 16 vCPUs (AMD EPYC).", "relaxations with a learned potential, and not DFT (161 atoms): 48 s on one shared H100.", "checks of the proposed structures with the learned potential PET-MAD and D3(BJ) (161 atoms): 35 s on 8 vCPUs (AMD EPYC).", "rev-vdW-DF2 single point in VASP, after a rough start in RPBE, 7 runs (159 to 164 atoms): 251 to 301 s each on 16 vCPUs (AMD EPYC, Intel Xeon).", "RPBE single point in VASP, after a rough start in RPBE, 7 runs (159 to 164 atoms): 192 to 294 s each on 16 vCPUs (AMD EPYC, Intel Xeon).", "HSE06-D3(BJ) single point in VASP, after a rough start in RPBE, 7 runs (159 to 164 atoms): 559 to 996 s each on 32 vCPUs (AMD EPYC, Intel Xeon).", "rev-vdW-DF2 single point of a molecule in VASP, after a rough start in RPBE, 3 runs (2 to 3 atoms): 34 to 38 s each on 8 vCPUs (AMD EPYC, Intel Xeon).", "RPBE single point of a molecule in VASP, after a rough start in RPBE, 3 runs (2 to 3 atoms): 17 to 20 s each on 8 vCPUs (AMD EPYC, Intel Xeon).", "HSE06-D3(BJ) single point of a molecule in VASP, after a rough start in RPBE, 3 runs (2 to 3 atoms): 25 to 30 s each on 8 vCPUs (AMD EPYC, Intel Xeon).", "r²SCAN+rVV10 force constants by finite differences in VASP, 6 runs (159 to 164 atoms): 4,951 to 11,935 s each on 32 vCPUs (AMD EPYC, Intel Xeon).", "r²SCAN+rVV10 force constants by finite differences in VASP, 3 runs (2 to 3 atoms): 263 to 425 s each on 8 vCPUs (AMD EPYC, Intel Xeon).", "search for adsorbed complexes with the learned potential PET-MAD and D3(BJ), 3 runs (164 atoms): 783 to 938 s each on 16 vCPUs (Intel Xeon)."]}